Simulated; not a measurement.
{"formula": "Hf2Co2Si", "space_group": "Cmmm", "property": "magnetocrystalline anisotropy and orbital moments", "method": {"name": "r²SCAN with spin–orbit coupling, in the projected form, by second variation, summed by tetrahedra", "program": "dft", "known_error": "On 20 ferromagnetic metals in our tests, given their measured structures and orders, it had the measured easy direction for 16 and the anisotropy constant within a factor of two for 10, but another order can reverse its sign. r²SCAN has no unique form for spins that can tilt. On 60 random magnets with small cells, in the DFT code but with smearing, older PAW data and coarser k-meshes, the spin–orbit part in its multicollinear form, which we trust less, differed from the projected form's by a median of 21%, and had the other sign for 6. In the projected form, second variation came within 10% of self-consistent runs for 56 of the 58 of those that had both."}, "notes": ["In the calculated order, spins are opposed in all of the Co–Co pairs at 2.60 Å and in none at 3.16 Å. The real crystal's pattern can be another.", "With so heavy an element, second variation can be a third off a self-consistent result.", "The anisotropy is for 0 K, and includes the dipolar energy. We haven't tested the orbital moments against measurements.", "The remaining notes are on the crystal's structure and ground state.", "r²SCAN puts the magnetic metals Cr, Fe and Co too low in energy beside many of their compounds, so one that has been made can seem unstable, most of all where that element is among its competing phases.", "r²SCAN can give a metal moments that are too large, or that the real one lacks, and can choose the wrong order."], "structure": {"cell": {"a": 3.987, "b": 12.352, "c": 3.162}, "sites": [["Hf", "4i", 0, 0.1384, 0], ["Co", "4j", 0, 0.3173, 0.5], ["Si", "2c", 0.5, 0, 0.5]], "relaxed_in": "r²SCAN", "starting_structure": "a guess, made by putting other elements into a structure that a learned potential had relaxed, and scaling its cell"}, "values": {"anisotropy_constant_MJ_per_m3": 0.91, "anisotropy_energy_meV_per_magnetic_atom": 0.22, "easy_axis": "c", "hard_axis": "a", "direction_is_clear_of_the_k_point_error": true, "orbital_moments_μB": {"spins along c": {"Hf": -0.016, "Co": 0.046, "Si": 0.002}, "spins along b": {"Hf": -0.006, "Co": 0.049, "Si": -0.003}}}, "ground_state": {"method": "r²SCAN", "program": "dft", "energy_above_hull_meV_per_atom": 261, "magnetic_order": "antiferromagnetic"}, "notes_on_the_results": {"notes": ["Spin–orbit coupling is added to the collinear state by second variation. In r²SCAN the spin moments within atomic spheres are Hf ±0.08, Co ±0.94 μB.", "The easiest direction is c. Spins along b cost 0.222 meV per magnetic atom more, and along a, the hardest, 0.306. The barrier between the first two is K = 0.91 MJ/m³, to within about 0.11 from the k-points and how they are summed.", "In meV per magnetic atom, the energy along b less that along c is made of +0.271 from spin–orbit coupling in second variation with smearing, −0.052 from removing the smearing and +0.003 from the dipolar fields between the atoms (without a sample's shape). Half the change in each element's spin–orbit energy is Hf +0.228, Co +0.101, Si +0.003. That splits what two elements cause together equally between them, and would add up to the first part if second order were exact.", "Orbital moments are means over a site's atoms, projected on orthogonalised (Löwdin) atomic orbitals, in second variation, and positive where parallel to the atom's spin.", "The dipolar part is summed over the spin density of the run without spin–orbit coupling. It leaves out each atom's field on itself, taking an atom to be all the points that lie nearest to it. With touching spheres as the atoms, it would be +0.002 meV per magnetic atom, in place of +0.003.", "In its projected form, r²SCAN sees the spin density only along the direction that is being tested, so a tilt of the spins away from that direction has no exchange field.", "The finest k-mesh has 8,100 points. The directions' energies are summed on it by tetrahedra, which have no smearing but converge more slowly with the k-mesh. The density, the spin and orbital moments and the elements' shares have a Gaussian smearing of 0.1 eV. The PAW data and the cutoff, of 561 eV, are the defaults of the DFT code."]}, "run_times": {"this_property": ["r²SCAN single point (10 atoms, 300 k-points, spin-polarised): 60 s on 8 vCPUs (Intel Xeon).", "NumPy and SciPy, dipolar sum over the spin density: 8 s on 8 vCPUs (Intel Xeon).", "r²SCAN single point with force-theorem magnetic anisotropy, continued from the converged state, 2 runs (10 atoms, 300 k-points, spin-polarised): 20 min (2,400-point k-mesh for the non-self-consistent bands) and 23 min (8,100-point k-mesh for the non-self-consistent bands) on 8 vCPUs (Intel Xeon).", "Together these used 6.0 vCPU-hours."]}}